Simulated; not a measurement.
{"formula": "SrV2O6", "space_group": "Pnma", "property": "vacancy", "of": {"defect": "Sr vacancy", "charge": 0}, "method": {"name": "r²SCAN supercell, relaxed in a fixed cell", "program": "dft", "known_error": "In 25 pure metals the vacancy's energy was 0.3 eV from the measured one on average and up to 1.1 eV off, and five vacancies other than O's in compounds with a gap were 0.2 to 1.1 eV too low; no alloy or metallic compound was checked, and of magnetic compounds only two oxides, whose O vacancies were 0.3 and 0.9 eV too high."}, "notes": ["It is in a supercell of 108 atoms that repeats every 10.4 Å.", "In the compound the chemical potential of Sr is at most its element's, and wherever it is lower, the vacancy costs less by as much.", "Only the neutral defect was calculated, though in a crystal with a gap a charged one may cost less.", "The remaining notes are on the crystal's structure and ground state.", "In our tests on thirteen oxides of pentavalent V, the gap in r²SCAN was from 13% narrower than the measured one to 30% wider, and more often wider."], "caution": "Some of these results are doubtful; see the notes after them.", "values": {"formation_energy_with_its_atom_put_in_its_element_eV": 10.74, "element_as": "fcc Sr (space group Fm-3m, ferromagnetic in r²SCAN, unlike the real metal; the moments lower that metal by about 8 meV per Sr atom)", "change_of_net_moment_muB": 0.0}, "structure": {"cell": {"a": 9.688, "b": 3.645, "c": 12.72}, "sites": [["Sr", "4c", 0.1338, 0.25, 0.1175], ["V", "4c", 0.0025, 0.25, 0.6327], ["V", "4c", 0.2427, 0.25, 0.4065], ["O", "4c", 0.0336, 0.25, 0.4036], ["O", "4c", 0.171, 0.25, 0.6082], ["O", "4c", 0.2818, 0.25, 0.284], ["O", "4c", 0.308, 0.25, 0.9306], ["O", "4c", 0.3927, 0.25, 0.4749], ["O", "4c", 0.4744, 0.25, 0.7399]], "relaxed_in": "r²SCAN", "starting_structure": "a measured one from the Crystallography Open Database"}, "ground_state": {"method": "r²SCAN", "program": "dft", "energy_above_hull_meV_per_atom": 0, "magnetic_order": "none"}, "notes_on_the_results": {"notes": ["With no atom moved, it would take 12.47 eV in a run without spin, and perhaps far less with spin.", "Relaxing moves the nearest atoms: 9 O by between 0.82 Å inwards and 0.37 Å outwards. That counts only the distance from the site, and the whole move is up to 2.62 Å. The distances that shorten by 0.4 Å or more, to under 3.6 Å, are 1 O–V from 2.66 to 1.76 Å, 1 O–V from 3.65 to 1.83 Å, 1 O–V from 3.98 to 1.99 Å, 1 O–V from 3.47 to 2.06 Å, 1 V–V from 3.70 to 3.13 Å, 1 O–O from 2.91 to 1.40 Å and 19 more, which may include new bonds. Further out, 1 V and 1 O move by 0.7 to 2.6 Å.", "The crystal's gap in r²SCAN is 3.09 eV, and the vacancy leaves 2.0 electrons in it, about 1.2 eV above the valence band, and 2.0 empty states in it, about 2.3 eV above the valence band.", "A learned potential (PET-OMat) gave DFT its first guess. It also pushed the atoms around this vacancy to look for other minima, and found seven low ones, of which DFT took the four lowest. One of those led DFT to the form that counts. Such a search can miss a still lower one. Four further starting structures for DFT had a new bond between two of the vacancy's anions. Those gave no clearly lower form. Also relaxed: the same site from another pushed guess, 0.16 eV higher (its largest move is O's 1.52 Å and its shortest new contact is O–O at 1.39 Å); the same site from another pushed guess, 0.18 eV higher (its largest move is O's 1.04 Å, its shortest new contact is O–O at 1.37 Å and its highest filled level lies about 0.5 eV above the valence band); the same site from a starting structure with bonded anions, 0.64 eV higher (its largest move is O's 1.00 Å and its shortest new contact is O–O at 1.43 Å); the same site from a starting structure with bonded anions, 0.72 eV higher; the same site from its first guess, 0.76 eV higher; the same site from a starting structure with bonded anions, 1.21 eV higher."]}, "run_times": {"this_property": ["The learned potential PET-OMat, relaxations of a supercell with a vacancy (107 atoms, 1 defect position): 8.3 min on 16 vCPUs (AMD EPYC).", "r²SCAN relaxation in a fixed cell, 14 runs (6 k-points): from 88 s (107 atoms, 7 steps) to 7.4 min (107 atoms, spin-polarised, 19 steps) on 16 vCPUs (AMD EPYC), summing to 41 min.", "r²SCAN single point, 26 runs: from 19 s (36 atoms, 54 k-points) to 99 s (107 atoms, 18 k-points) on 16 vCPUs (AMD EPYC), summing to 30 min.", "r²SCAN single point (36 atoms, 18 k-points): 12 s on 4 vCPUs (AMD EPYC).", "Together these used 21 vCPU-hours.", "Its runs, timed or not, include those on the perfect crystal, but not any shared ones behind its element's energy."]}}